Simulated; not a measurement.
{"formula": "Na2VO(SO4)2", "space_group": "P2_12_12_1", "property": "magnetic ground state among collinear orders", "method": {"name": "r²SCAN+U (U = 1 eV on V)", "program": "dft", "known_error": "On oxides and halides with a U in our tests, it told rightly whether a magnet has a net moment or is an antiferromagnet in 158 of 184, missed measured ordered moments by 0.3 μB on average, and gave an order to 10 of 11 that really have none. Its competing phases and elements may have used any of our builds. Put on one zero, their energies agreed within 0.13 meV per atom in nine of ten, but about one magnetic run in fifty ended in another state."}, "notes": ["The moments are spins alone, and a site's is that within a sphere whose radius is about 0.4 of its atom's shortest bond.", "A label such as O4 counts that element's sites, in the structure's order.", "A U can give moments to a compound with one d electron that really has none, as it does the metal SrVO₃, and VO₂, whose ions really pair."], "caution": "Some of these results are doubtful; see the notes after them.", "structure": {"cell": {"a": 6.31, "b": 6.79, "c": 16.727}, "sites": [["Na", "4a", 0.132, 0.1019, 0.2555], ["Na", "4a", 0.2225, 0.6227, 0.5841], ["V", "4a", 0.0368, 0.6546, 0.91], ["S", "4a", 0.0388, 0.9081, 0.0702], ["S", "4a", 0.1436, 0.4035, 0.7486], ["O", "4a", 0.0142, 0.458, 0.8211], ["O", "4a", 0.0189, 0.8656, 0.8148], ["O", "4a", 0.0254, 0.9076, 0.9809], ["O", "4a", 0.0434, 0.4966, 0.9807], ["O", "4a", 0.0546, 0.1085, 0.099], ["O", "4a", 0.148, 0.3035, 0.3951], ["O", "4a", 0.223, 0.7873, 0.0948], ["O", "4a", 0.2271, 0.7678, 0.2662], ["O", "4a", 0.2221, 0.4313, 0.2223]], "relaxed_in": "r²SCAN+U (U = 1 eV on V)", "starting_structure": "a calculated one from the Materials Project"}, "values": {"magnetic_order": "ferromagnetic", "kind_of_order_is_decided_in_this_method": false, "net_moment_μB_per_formula_unit": 1.0, "magnetisation_T": 0.065, "site_moments_μB": {"V": 0.73, "O4": -0.13}, "list_of_orders": [{"order": "parallel spins", "energy_meV_per_magnetic_atom": 0}, {"order": "spins opposed in none of the V–V pairs at 4.55 Å and half at 6.35 Å", "energy_meV_per_magnetic_atom": 0.0}, {"order": "spins opposed in none of the V–V pairs at 4.55 Å and all at 6.35 Å", "energy_meV_per_magnetic_atom": 0.0}, {"order": "spins opposed in half of the V–V pairs at 4.55 Å and none at 6.35 Å", "energy_meV_per_magnetic_atom": 0.0}, {"order": "spins opposed in all of the V–V pairs at 4.55 Å and none at 6.35 Å", "energy_meV_per_magnetic_atom": 0.7}]}, "ground_state": {"method": "r²SCAN+U", "program": "dft", "energy_above_hull_meV_per_atom": 0}, "notes_on_the_results": {"notes": ["By their coarse meshes of k-points, the list's energies can be several meV off.", "The lowest orders that were compared lie within 1 meV per magnetic atom of each other, so in this method the crystal would order only below about 10 K, if at all, unless other pairs of spins couple more strongly.", "The magnetic order is undecided, since the lowest states are too close to rank with confidence. One of them has opposed spins and no net moment, and the values are for another.", "This is the lowest state found from 12 collinear starts. The list's distances and energies, per V, are from rougher runs with fewer k-points, on the structure relaxed from parallel spins. In the rougher runs, an opposed order at +0.1 meV per V has a gap in r²SCAN+U that is 0.14 eV wider than parallel spins'. The list leaves out further states, from 0.0 up.", "The electrons with a U may settle in several states, and this is the lowest that a search found in this cell."]}}